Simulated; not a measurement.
{"formula": "Sc3Ru2Si4", "space_group": "C2/m", "property": "Bader charges", "method": {"name": "r²SCAN, with Bader's analysis of the density", "program": "our DFT code", "known_error": "In our tests on over 100 crystals, our DFT code's and VASP's mean charges of an element differed by 0.01 e in the median, and by about 0.3 e at most, in perchlorates, where our DFT code's match a calculation with all the electrons."}, "notes": ["Sites are numbered by element in the order of the structure's list, and are given only where an element's atoms differ by 0.05 e or more.", "A Bader charge is not an oxidation state: in a salt it's usually smaller, and in an alloy it also counts how the atoms share the space.", "Our own script averages the atoms' charges, and gives any maximum of the density on a bond between two like atoms of a non-metal or metalloid to those atoms.", "Electrons between the atoms, as in an electride, count as an atom's unless the density has a maximum there."], "values": {"mean_charges_e": {"Sc": 1.58, "Ru": -1.45, "Si": -0.46}, "charges_of_unlike_sites_e": {"Si1": -0.12, "Si2": -0.8}, "mean_basin_volumes_Å3": {"Sc": 11.0, "Ru": 21.3, "Si": 18.2}}, "structure": {"cell": {"a": 10.094, "b": 4.08, "c": 7.672, "beta": 109.86}, "sites": [["Sc", "2a", 0, 0, 0], ["Sc", "4i", 0.3782, 0, 0.3046], ["Ru", "4i", 0.3222, 0, 0.6463], ["Si", "4i", 0.0906, 0, 0.4113], ["Si", "4i", 0.2773, 0, 0.9257]], "relaxed_in": "r²SCAN", "starting_structure": "a calculated one from the Alexandria database"}, "ground_state": {"method": "r²SCAN", "program": "our DFT code", "energy_above_hull_meV_per_atom": 46, "magnetic_order": "none"}, "run_times": {"this_property": ["Our DFT code, r²SCAN single point with Bader charges (9 atoms, 576 k-points): 11 s on 16 vCPUs (AMD EPYC)."]}}